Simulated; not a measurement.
{"formula": "Pd12GeBi3", "space_group": "P4/mmm", "property": "relaxed structure and formation energy", "method": {"name": "r²SCAN", "program": "dft", "known_error": "On alloys and other crystals with few anions or none in our tests, it missed measured formation enthalpies by 0.05 eV per atom and volumes by 1.5% on average. Its competing phases and elements may have used any of our builds. Put on one zero, their energies agreed within 0.13 meV per atom in nine of ten, but about one magnetic run in fifty ended in another state."}, "notes": ["A learned potential took the relaxation's first steps, and DFT finished it. No distortion of lower symmetry was looked for, except any that an order of spins or orbitals brings, so the crystal may be unstable against one.", "The hull is built from a list of measured and predicted phases of these elements, in the same method. Most of those were relaxed by a learned potential and then loosely by DFT, which in a few left the potential's cell as it was.", "In our tests the cohesive energies of 22 transition metals missed by 0.4 eV per atom on average, and a compound carries its elements' errors in proportion.", "Without spin–orbit coupling, which lowers free atoms of Tl, Pb, Bi and Po, the cohesive energy is too high.", "The states at the Fermi level are averaged over about 0.1 eV.", "A label such as Pd1 counts that element's sites, in the structure's order.", "The formation energy is relative to fcc Pd (ferromagnetic in r²SCAN, unlike the real metal; the moments lower that metal by about 10 meV per Pd atom), diamond Ge and rhombohedral Bi.", "Our list of phases has no other structure of this formula, so none was compared."], "structure": {"cell": {"a": 4.068, "c": 16.098}, "sites": [["Pd", "1a", 0, 0, 0], ["Pd", "1b", 0, 0, 0.5], ["Pd", "2g", 0, 0, 0.2423], ["Pd", "4i", 0, 0.5, 0.112], ["Pd", "4i", 0, 0.5, 0.3715], ["Ge", "1c", 0.5, 0.5, 0], ["Bi", "1d", 0.5, 0.5, 0.5], ["Bi", "2h", 0.5, 0.5, 0.242]], "relaxed_in": "r²SCAN", "before_relaxation": {"source": "a calculated one from the Alexandria database", "space_group": "P4/mmm", "cell": {"a": 4.11, "c": 16.19}, "sites": [["Pd", "1a", 0, 0, 0], ["Pd", "1b", 0, 0, 0.5], ["Pd", "2g", 0, 0, 0.2424], ["Pd", "4i", 0, 0.5, 0.1121], ["Pd", "4i", 0, 0.5, 0.3716], ["Ge", "1c", 0.5, 0.5, 0], ["Bi", "1d", 0.5, 0.5, 0.5], ["Bi", "2h", 0.5, 0.5, 0.2423]]}}, "values": {"formation_energy_eV_per_atom": -0.241, "energy_above_hull_meV_per_atom": 48, "cohesive_energy_eV_per_atom": 3.99, "band_gap_eV": 0.0, "states_at_fermi_level_per_eV_per_atom": 0.69, "unenhanced_sommerfeld_coefficient_mJ_per_K2_per_mol_of_atoms": 1.63, "density_g_per_cm3": 12.32, "volume_Å3_per_atom": 16.65, "magnetic_order": "none", "formation_energy_with_spin_orbit_eV_per_atom": -0.203, "band_gap_with_spin_orbit_eV": 0.0, "states_at_fermi_level_with_spin_orbit_per_eV_per_atom": 0.65, "dimensions_of_bonding": 3, "is_polar": false, "nearest_neighbours_Å": {"Pd–Ge": 2.72, "Pd–Pd": 2.72, "Pd–Bi": 2.88}, "neighbours": {"Pd1": "8 Pd at 2.72 Å and 4 Ge at 2.88 Å [cuboctahedron]", "Pd2 and Pd3": "4 Bi at 2.88 Å and 8 Pd at 2.90 to 2.92 Å [cuboctahedron]", "Pd4": "8 Pd (2 at 2.72, 4 at 2.88 and 2 at 2.92 Å), 2 Ge at 2.72 Å and 2 Bi at 2.92 Å [cuboctahedron]", "Pd5": "8 Pd (4 at 2.88, 2 at 2.90 and 2 at 2.91 Å) and 4 Bi (2 at 2.90 and 2 at 2.91 Å) [cuboctahedron]", "Ge": "12 Pd (8 at 2.72 and 4 at 2.88 Å) [cuboctahedron]", "Bi1 and Bi2": "12 Pd at 2.88 to 2.92 Å [cuboctahedron]"}, "shortest_distances_of_other_pairs_Å": {"Ge–Bi": 3.9}, "lowest_mixture_of_other_formulas": [{"formula": "Pd3Bi", "space_group": "Pmma", "share_of_atoms": 0.75, "formation_energy_eV_per_atom": -0.239, "structure_is_from": "the Materials Project"}, {"formula": "Pd3Ge", "space_group": "Pnma", "share_of_atoms": 0.25, "formation_energy_eV_per_atom": -0.439, "structure_is_by_analogy": true}], "energy_above_that_mixture_meV_per_atom": 48}, "notes_on_the_results": {"notes": ["The values with spin–orbit coupling rest on a further run, with no atom moved. All the others leave it out. In our tests on four compounds of Pb, formation energies lay 0.12 eV per atom below measured enthalpies on average without the coupling, and 0.03 below with it. The coupling's change in the states at the Fermi level is only rough, above all near a band's edge, since its tetrahedra aren't corrected for the bands' curvature.", "No lower state came from starting with parallel spins."]}, "run_times": {"relaxation_and_ground_state": ["The learned potential PET-MAD, first guess at the structure, which DFT may not use (16 atoms): 9 s on 4 vCPUs (AMD EPYC).", "r²SCAN single point, 4 runs (16 atoms): from 19 s (144 k-points, light settings) to 33 s (144 k-points, spin-polarised, light settings) on 4 vCPUs (Intel Xeon), summing to 1.8 min.", "r²SCAN single point (16 atoms, 768 k-points): 12 s on 16 vCPUs (AMD EPYC).", "r²SCAN relaxation (16 atoms, 243 k-points, 5 steps): 33 s on 16 vCPUs (Intel Xeon).", "r²SCAN single point with band energies (16 atoms, 196 k-points, bands at 103 k-points): 31 s on 16 vCPUs (Intel Xeon).", "r²SCAN single point with density of states (16 atoms, 98 k-points, 784-point k-mesh for the density of states): 25 s on 16 vCPUs (Intel Xeon).", "r²SCAN+SOC single point with density of states (16 atoms, 98 k-points, 784-point k-mesh for the density of states): 74 s on 16 vCPUs (Intel Xeon).", "Together these used 55 vCPU-minutes."]}}